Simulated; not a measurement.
{"formula": "CaAu4Ga2Sn", "space_group": "R-3m", "property": "Mössbauer parameters", "of": {"nucleus": "119Sn"}, "method": {"name": "r²SCAN", "program": "dft", "known_error": "In our tests its isomer shifts missed 27 measured ones by 0.12 mm/s on average, and its splittings were typically a quarter off, and too large for tin(II)."}, "notes": ["The parameters are for atoms at rest. Velocities are for the γ ray of 23.87 keV. The splitting has the sign of eQVzz, for the excited level's tabulated quadrupole moment Q of −132 mb (Stone, IAEA, INDC(NDS)-0833, 2021).", "The isomer shift is against CaSnO₃ or SnO₂, from the density at the nucleus by a straight line that is fitted to the measured shifts of 27 sites. How well it ranks similar crystals hasn't been tested.", "Spin–orbit coupling is left out, which can move the gradients at and beside Au and Sn. In our tests it moved some heavy elements' by next to nothing, and Bi's in Bi₂Se₃ by over half."], "values": {"sites": {"Sn": {"isomer_shift_mm_per_s": 2.29, "quadrupole_splitting_mm_per_s": -0.02, "Vzz_1e21_V_per_m2": 0.26, "asymmetry": 0, "Vzz_axis": "along c (towards a neighbouring Au)"}}}, "structure": {"cell": {"a": 4.337, "c": 30.563}, "sites": [["Ca", "3a", 0, 0, 0], ["Au", "6c", 0, 0, 0.1187], ["Au", "6c", 0, 0, 0.3958], ["Ga", "6c", 0, 0, 0.2574], ["Sn", "3b", 0, 0, 0.5]], "relaxed_in": "r²SCAN", "starting_structure": "a calculated one from the Alexandria database"}, "ground_state": {"method": "r²SCAN", "program": "dft", "energy_above_hull_meV_per_atom": 84, "magnetic_order": "none"}, "notes_on_the_results": {"notes": ["By Löwdin's projections, Sn's valence shell holds 1.67 s and 2.74 p electrons, of which the p orbital along the axis of Vzz holds 0.93 electrons, and the two across it 0.90 each on average. These counts move charge from anions to cations, so they compare only between sites with like neighbours, and to about 0.03 electron. In our tests an imbalance of under 0.2 electron followed the gradient poorly. In a few test crystals an s electron was worth about +3.6 mm/s of shift, and a p electron −0.4."]}, "run_times": {"this_property": ["r²SCAN single point with electric field gradients, 2 runs (8 atoms): 5 s (1,350 k-points) and 9 s (2,700 k-points) on 16 vCPUs (AMD EPYC).", "r²SCAN single point (8 atoms, 675 k-points): 37 s on 4 vCPUs (Intel Xeon).", "Together these used 6.2 vCPU-minutes."]}}